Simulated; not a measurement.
{"formula": "TaW2Mo", "space_group": "Immm", "property": "surface energy and work function", "of": {"face": "(0 1 1)", "termination": "half a plane of Mo, with W at 0.99 Å beneath it as cut"}, "method": {"name": "r²SCAN on a slab", "program": "dft", "known_error": "In our r²SCAN tests, work functions were 0.2 eV too low on average and up to 0.7 (37 faces of 16 crystals), and five elements' mean surface energies within 21% of measurement; compounds' are untested."}, "notes": ["The surface stress is rough: in our test on one face of a metal, it went from 0.8 to 1.9 N/m with the mesh and the thickness.", "The cut leaves half of one plane on each side, and a face that ends in a whole plane can have very different values.", "The slab is bare and stoichiometric. A learned potential (PET-OMat) chose its cut and starting positions, from which r²SCAN relaxed it. A reconstruction may have been missed, and no other thickness was tried.", "The values leave out spin–orbit coupling."], "structure": {"cell": {"a": 3.189, "b": 4.493, "c": 9.076}, "sites": [["Ta", "2a", 0, 0, 0], ["W", "4j", 0.5, 0, 0.2541], ["Mo", "2c", 0.5, 0.5, 0]], "relaxed_in": "r²SCAN", "starting_structure": "a calculated one from the Alexandria database", "slab": {"atoms": 32, "thickness_A": 16.1, "surface_cell": {"a": 5.31, "b": 6.38, "gamma": 107.5}}}, "values": {"surface_energy_J_per_m2": 3.75, "work_function_eV": 3.65, "tensile_surface_stress_averaged_over_directions_N_per_m": 2.9, "outer_atoms_move_out_from_slab_middle_A": {"Mo": -0.19}}, "ground_state": {"method": "r²SCAN", "program": "dft", "energy_above_hull_meV_per_atom": 6, "magnetic_order": "none"}, "notes_on_the_results": {"notes": ["The cut breaks 24.8 W–Mo (2.74 to 3.22 Å), 12.4 Ta–Mo (2.76 Å), 12.4 Ta–W (3.17 Å), 12.4 W–W (2.76 Å) and 6.2 Mo–Mo (3.19 Å) bonds per nm², for the two new faces together.", "Another cut of this face gives 3.76 J/m², as the mean of its two sides.", "Another cut of this face gives 3.78 J/m², as the mean of its two sides."]}, "run_times": {"this_property": ["The learned potential PET-OMat, first guess at the structure, which DFT may not use (4 atoms): 11 s on 4 vCPUs (AMD EPYC).", "The learned potential PET-OMat, screening and relaxations of candidate slabs, 4 runs (at most 112 atoms): from 20 s (1 face) to 1.7 min (13 faces) on 16 vCPUs, summing to 2.8 min.", "r²SCAN relaxation in a fixed cell, 6 runs (cell with vacuum): from 36 s (12 atoms, 108 k-points, 5 steps) to 2.2 min (40 atoms, 35 k-points, 6 steps) on 16 vCPUs (Intel Xeon), summing to 7.2 min.", "r²SCAN single point, 4 runs: from 34 s (4 atoms, 3,718 k-points) to 49 s (4 atoms, 3,315 k-points) on 4 vCPUs (AMD EPYC), summing to 2.9 min.", "r²SCAN single point, 7 runs: from 31 s (8 atoms, 1,694 k-points) to 4.1 min (40 atoms, 77 k-points, cell with vacuum) on 16 vCPUs (Intel Xeon), summing to 12 min.", "Together these used 6.1 vCPU-hours.", "These runs were for 6 cuts of its faces together."]}}